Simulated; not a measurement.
{"formula": "Fr3MoF6", "space_group": "Fm-3m", "property": "band gap", "method": {"name": "HSE06, without phonons or spin–orbit coupling", "program": "dft", "known_error": "In our one test on a magnet of a 4d or 5d metal HSE06's gap was about 2 eV wider than the measured one, and in 44 magnetic insulators of 3d metals it missed by 0.7 eV on average."}, "notes": ["The least direct gap is taken within one spin.", "Excitations within a partly filled d shell can absorb light far below this gap.", "Spin–orbit coupling, which is left out, may change this gap.", "An atomic sphere holds only a third to three quarters of a 4d or 5d ion's spin.", "The remaining notes are on the crystal's structure and ground state.", "Nearly all the compounds of Fr from which the hull is built are copies of like elements' compounds, so a missing competing phase is likelier than usual.", "The gap in r²SCAN+U may be too narrow, but a U on Mo or W can also open a gap in a crystal that is really a metal.", "r²SCAN+U can choose the wrong magnetic order, or give one to a crystal that really has none."], "caution": "The crystal's structure or ground state is in some doubt; see the notes after the results.", "values": {"band_gap_eV": 3.07, "gap_type": "indirect", "valence_top_at": "W", "conduction_bottom_at": "Γ", "least_direct_gap_eV": 3.13, "least_direct_gap_at": "Γ", "band_gap_with_spin_orbit_eV": null, "sizes_of_the_largest_moments_within_atomic_spheres_μB": {"Mo": 1.74}}, "structure": {"cell": {"a": 9.842}, "sites": [["Fr", "4a", 0, 0, 0], ["Fr", "8c", 0.25, 0.25, 0.25], ["Mo", "4b", 0.5, 0.5, 0.5], ["F", "24e", 0.2902, 0, 0]], "relaxed_in": "r²SCAN+U (U = 2.7 eV on Mo)", "starting_structure": "a guess, made by putting other elements into another crystal's structure, with its cell estimated from like compounds, by learned potentials and a fit to DFT's volumes"}, "ground_state": {"method": "r²SCAN+U", "program": "dft", "energy_above_hull_meV_per_atom": 0, "band_gap_eV": 3.23, "band_gap_with_spin_orbit_eV": 3.19, "magnetic_order": "ferromagnetic", "kind_of_order_is_decided_in_this_method": false}, "notes_on_the_results": {"notes": ["Both edges belong to the majority spin.", "HSE06 with spin–orbit coupling isn't set up here for magnets. The change that the coupling makes in r²SCAN+U would leave a gap of 3.03 eV, but what it does to this partly filled shell there needn't hold in HSE06.", "The remaining notes are on the crystal's structure and ground state.", "The magnetic order is undecided, since the lowest states are too close to rank with confidence.", "The gap depends on the order: in r²SCAN+U and on the same k-points, another state, with opposed spins and no net moment, has a gap that is 0.05 eV wider."]}, "run_times": {"this_property": ["HSE06 single point with band energies (10 atoms, 3×3×3 k-mesh, bands at 3 k-points, spin-polarised): 15 s on 16 vCPUs (AMD EPYC).", "PBEsol+U single point (10 atoms, 16 k-points, spin-polarised): 11 s on 4 vCPUs (Intel Xeon).", "HSE06 single point (10 atoms, 3×3×3 k-mesh, spin-polarised): 8 s on 16 vCPUs (AMD EPYC).", "Together these used 6.9 vCPU-minutes."]}}